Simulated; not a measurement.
{"material": "an amorphous solid of 15.0% Ga, 25.0% Ge, 60.0% Se by atoms", "nominal_atomic_percent": {"Ga": 15.0, "Ge": 25.0, "Se": 60.0}, "how_its_cells_were_made": "A learned potential (a NEP) cooled 6 melts of about 100 atoms (starting temperature 1200 K) at 0.7 K/ps, under 0.3 GPa, and another, PET-MAD, annealed them. VASP, in r²SCAN+rVV10 without spin, then relaxed each glass's atoms and volume at 0 K. The melts were cooled under a load, which was chosen to bring six trial glasses near their measured densities. So fast a quench leaves more disorder than a real glass has, and the composition may really crystallise or unmix.", "cell": "Number 5 of 6. One cell's values scatter about the glass's.", "atoms_in_the_cell": {"Ga": 14, "Ge": 24, "Se": 58}, "structure": {"method": "A learned potential's quench, last relaxed in r²SCAN+rVV10 by our DFT code.", "cubic_cell_side_angstrom": 13.832, "positions_angstrom": {"Ga": [[7.58, 12.64, 0.43], [1.23, 13.69, 8.43], [9.66, 11.3, 2.53], [4.2, 5.94, 3.78], [11.17, 6.29, 11.06], [10.14, 11.63, 7.41], [4.46, 5.2, 8.65], [7.08, 9.39, 12.05], [6.71, 11.05, 7.91], [4.38, 1.41, 6.59], [3.97, 11.73, 12.67], [12.22, 5.95, 7.4], [11.86, 9.36, 8.87], [0.91, 7.03, 5.63]], "Ge": [[9.07, 5.99, 3.17], [9.05, 6.72, 13.81], [13.36, 1.48, 2.22], [2.96, 0.04, 1.71], [7.19, 12.6, 4.21], [6.73, 3.62, 1.63], [0.87, 10.99, 10.85], [1.06, 13.69, 4.91], [8.04, 0.8, 7.89], [0.0, 3.32, 6.34], [0.01, 6.51, 12.54], [5.89, 7.61, 9.73], [2.61, 2.78, 8.9], [7.11, 4.1, 5.62], [8.43, 0.7, 12.79], [1.45, 2.9, 13.42], [3.98, 8.63, 6.5], [10.85, 1.75, 9.28], [10.99, 8.7, 4.77], [1.63, 9.38, 0.12], [10.86, 0.31, 1.68], [1.67, 6.43, 1.97], [11.35, 2.38, 12.42], [5.23, 1.61, 13.39]], "Se": [[9.1, 5.33, 11.9], [10.78, 6.28, 1.57], [10.4, 11.03, 9.68], [8.81, 7.74, 4.83], [11.43, 9.8, 2.77], [12.38, 6.76, 4.94], [3.67, 0.6, 8.82], [3.37, 4.19, 10.57], [8.59, 2.77, 9.0], [2.11, 7.6, 12.41], [3.22, 10.89, 10.6], [5.35, 3.81, 3.78], [0.98, 12.14, 6.69], [4.55, 10.86, 6.96], [5.44, 7.11, 5.45], [11.5, 3.77, 6.98], [10.26, 0.25, 7.16], [13.19, 4.93, 10.92], [3.62, 7.6, 8.74], [2.05, 9.06, 5.25], [3.92, 6.8, 1.57], [3.58, 10.48, 0.84], [9.6, 13.38, 3.82], [7.55, 9.3, 9.49], [6.76, 5.64, 8.81], [0.73, 6.2, 7.82], [6.76, 1.91, 11.61], [1.8, 5.29, 4.09], [5.56, 7.57, 12.05], [0.12, 10.99, 13.12], [3.25, 0.29, 12.8], [6.74, 1.46, 5.92], [8.24, 10.92, 6.06], [3.38, 0.47, 4.64], [13.04, 1.27, 5.2], [2.03, 2.37, 1.95], [0.36, 2.19, 8.66], [3.51, 3.77, 6.86], [10.67, 7.2, 8.77], [0.31, 9.17, 9.45], [4.7, 3.81, 0.15], [6.03, 0.5, 1.54], [0.09, 13.15, 10.4], [9.05, 3.82, 4.06], [9.01, 9.06, 13.37], [11.91, 10.18, 6.44], [0.46, 8.46, 1.99], [7.22, 6.27, 1.56], [0.2, 5.02, 0.66], [10.33, 0.24, 11.36], [0.48, 12.92, 2.7], [10.19, 12.14, 0.33], [9.64, 2.21, 0.54], [6.96, 13.04, 9.22], [13.34, 1.22, 13.43], [7.31, 10.87, 2.29], [11.99, 7.93, 12.62], [6.41, 11.7, 12.29]]}}, "density": {"method": "The volume that VASP's r²SCAN+rVV10 gave after the learned potential's quench.", "known_error": "It was about 4% under the measured density in 32 chalcogenide glasses and films.", "g_per_cm3": 4.58}, "thermal_conductivity": {"method": "Calculated by the harmonic theory of Allen and Feldman, in r²SCAN+rVV10 without spin, by our plane-wave PAW DFT code. That relaxed the cell's atoms again at its volume, to 0.003 eV/Å, and found its force constants by perturbation theory, at 420 eV and Γ. They were interpolated to 4×4×4 wavevectors, with the long-ranged forces of the Born charges. A mode's diffusivity sums its couplings to the others by the heat flux, and we gave that sum's delta function a Gaussian's standard deviation of 0.46 meV, which is four spacings of the lower half of the modes. The modes have Bose–Einstein statistics, and the structure is frozen at every temperature. Anharmonicity, the long free paths of sound waves, any electrons' heat and a film's interfaces are left out.", "known_error": "It usually reads low, and it failed its check on changes. For about 35 chalcogenide glasses and films at room temperature, it gave a median of about 0.75 of the measured value, and 0.6 to 1.15 for eight in ten. Most bulk selenides read about 0.7, as did Ge₂Sb₂Te₅, the best-measured film, while one laboratory's films and two Te-rich glasses mostly read high. It followed the changes among bulk Ge–Ga–Se glasses, but among like tellurides it did worse than assuming none. Other temperatures are unchecked, and many such glasses soften or crystallise below 600 K.", "at_300_k_w_per_m_k": 0.194, "along_x_y_and_z_at_300_k_w_per_m_k": [0.194, 0.193, 0.197], "by_temperature_w_per_m_k": {"100 K": 0.168, "150 K": 0.183, "200 K": 0.189, "250 K": 0.193, "300 K": 0.194, "400 K": 0.196, "500 K": 0.197, "600 K": 0.198}}, "dielectric_response": {"method": "Perturbation theory in r²SCAN+rVV10 by our DFT code, on one shifted k-point, with the ions' part from the harmonic modes at Γ. One soft mode can dominate that part in a cell.", "known_error": "These weren't checked against measurements, and defect levels in a quenched cell's gap can inflate them. In 99 chalcogenide cells the electronic constant was a median 6% above that of a method in VASP, and the static one 9%. In this cell, the program warned that the k-points may be too few for this response.", "electronic_dielectric_constant": 7.5, "static_dielectric_constant": 12.6, "mean_born_charges_e": {"Ga": 2.5, "Ge": 2.38, "Se": -1.59}}, "run_times": ["r²SCAN+rVV10 relaxation, perturbation theory with a field and Allen–Feldman sums in our DFT code (96 atoms): 2,563 s on 16 vCPUs (AMD EPYC)."]}